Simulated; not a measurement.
{"formula": "K3NaH4", "space_group": "Cmmm", "property": "relaxed structure and formation energy", "method": {"name": "r²SCAN", "program": "dft", "known_error": "On compounds other than oxides and halides in our tests, it missed measured formation enthalpies by 0.06 eV per atom and volumes by 1.6% on average. Its competing phases and elements may have used any of our builds. Put on one zero, their energies agreed within 0.13 meV per atom in nine of ten, but about one magnetic run in fifty ended in another state."}, "notes": ["A learned potential took the relaxation's first steps, and DFT finished it. No distortion of lower symmetry was looked for, except any that an order of spins or orbitals brings, so the crystal may be unstable against one.", "The hull is built from a list of measured and predicted phases of these elements, in the same method. Most of those were relaxed by a learned potential and then loosely by DFT, which in a few left the potential's cell as it was.", "The formation energy leaves out zero-point energy, which matters with so much hydrogen.", "A label such as K1 counts that element's sites, in the structure's order.", "The formation energy is relative to bcc K, bcc Na and H₂ molecules.", "The gap in r²SCAN is typically 20 to 30% too narrow, by our tests."], "structure": {"cell": {"a": 7.746, "b": 10.899, "c": 3.865}, "sites": [["K", "2a", 0, 0, 0], ["K", "4f", 0.25, 0.25, 0.5], ["Na", "2b", 0.5, 0, 0], ["H", "4h", 0.2663, 0, 0.5], ["H", "4i", 0, 0.2621, 0]], "relaxed_in": "r²SCAN", "before_relaxation": {"source": "a calculated one from the Alexandria database", "space_group": "Cmmm", "cell": {"a": 7.711, "b": 10.843, "c": 3.855}, "sites": [["K", "2a", 0, 0, 0], ["K", "4f", 0.25, 0.25, 0.5], ["Na", "2b", 0.5, 0, 0], ["H", "4h", 0.2664, 0, 0.5], ["H", "4i", 0, 0.2627, 0]]}}, "values": {"formation_energy_eV_per_atom": -0.261, "energy_above_hull_meV_per_atom": 30, "cohesive_energy_eV_per_atom": 1.88, "band_gap_eV": 3.49, "gap_is_direct": false, "least_direct_gap_eV": 3.59, "density_g_per_cm3": 1.47, "volume_Å3_per_atom": 20.39, "magnetic_order": "none", "dimensions_of_bonding": 3, "is_polar": false, "nearest_neighbours_Å": {"Na–H": 2.59, "K–H": 2.73}, "neighbours": {"K1": "6 H (4 at 2.83 and 2 at 2.86 Å) [KH₆ octahedron, angles 86 to 94°]", "K2": "6 H (2 at 2.73 and 4 at 2.74 Å) [KH₆ octahedron, angles 85 to 95°]", "Na": "6 H (2 at 2.59 and 4 at 2.65 Å) [NaH₆ octahedron, angles 86 to 94°]", "H1": "2 Na at 2.65 Å and 4 K (2 at 2.73 and 2 at 2.83 Å)", "H2": "1 Na at 2.59 Å and 5 K (4 at 2.74 and 1 at 2.86 Å)"}, "shortest_distances_of_other_pairs_Å": {"K–K": 3.86, "K–Na": 3.86, "Na–Na": 3.86}, "lowest_mixture_of_other_formulas": [{"formula": "KH", "space_group": "Fm-3m", "share_of_atoms": 0.75, "formation_energy_eV_per_atom": -0.292, "structure_is_from": "the Materials Project"}, {"formula": "NaH", "space_group": "Fm-3m", "share_of_atoms": 0.25, "formation_energy_eV_per_atom": -0.288, "structure_is_from": "the Materials Project"}], "energy_above_that_mixture_meV_per_atom": 30}, "notes_on_the_results": {"notes": ["Through its 6 H, Na shares edges with 2 Na. That count leaves out K.", "Another structure of this formula, one from the Materials Project in space group Pm-3m, lies 8 meV per atom above the crystal.", "No moments survive from a start with parallel spins.", "The band gap is indirect, from a point near k = (0.33, 0, 0.5) to Γ. The least direct gap lies at Γ. Here k is in the reciprocal axes of the conventional cell."]}, "run_times": {"relaxation_and_ground_state": ["The learned potential PET-MAD, first guess at the structure, which DFT may not use (8 atoms): 10 s on 4 vCPUs (Intel Xeon).", "r²SCAN single point, 2 runs (8 atoms): 8 s (240 k-points) and 9 s (54 k-points, spin-polarised) on 4 vCPUs (Intel Xeon).", "r²SCAN relaxation (8 atoms, 54 k-points, 4 steps): 7 s on 4 vCPUs (Intel Xeon).", "r²SCAN single point with band energies, 3 runs (8 atoms, 54 k-points): from 8 s (bands at 40 k-points) to 10 s (bands at 82 k-points) on 4 vCPUs (Intel Xeon), summing to 26 s.", "Together these used 4.0 vCPU-minutes."]}}